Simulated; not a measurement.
{"formula": "AcUHfO6", "space_group": "P-31c", "property": "relaxed structure and formation energy", "method": {"name": "r²SCAN+U (U = 1 eV on uranium)", "program": "dft", "known_error": "On oxides and halides of Ce and uranium in our tests, it missed measured formation enthalpies by 0.04 eV per atom on average."}, "notes": ["A learned potential took the relaxation's first steps, and DFT finished it. No distortion of lower symmetry was looked for, except any that an order of spins or orbitals brings, so the crystal may be unstable against one.", "The values with spin–orbit coupling rest on a further run, with no atom moved and the spins started along c. All the others leave it out.", "The hull is built from a list of measured and predicted phases of these elements, in the same method. Most of those were relaxed by a learned potential and then loosely by DFT, which in a few left the potential's cell as it was.", "The energies of the metals with a U, and of O₂, F₂ and Cl₂, each have a shift that is fitted to measured formation enthalpies.", "Our list of phases has no other structure of this formula, so none was compared.", "The moments on uranium are the spins alone, without the orbital moment, which opposes the spin and is usually as large or larger. The real moments on uranium, and their order, may be quite different, or they may vanish.", "Actinium and uranium have no stable isotopes, so this crystal is radioactive.", "The formation energy isn't corrected for spin–orbit coupling.", "In our tests on UO₂, CeO₂ and CeF₃, the gap in r²SCAN+U was about 1 to 3 eV too narrow (against the measured gaps in Chen and Kaltsoyannis, J. Phys. Chem. C 126, 11426, 2022; Lukens et al., Chemical Science, 2023; and Itoh et al., Journal of Luminescence, 2009).", "With spin–orbit coupling a gap in r²SCAN+U is usually too narrow, so it needn't be nearer the real one than the gap without.", "r²SCAN+U can choose the wrong magnetic order, or give one to a crystal that really has none."], "caution": "Some of these results are doubtful; see the notes after them.", "values": {"formation_energy_eV_per_atom": -3.734, "energy_above_hull_meV_per_atom": 60, "band_gap_eV": 2.58, "gap_is_direct": true, "least_direct_gap_eV": 2.58, "density_g_per_cm3": 8.42, "volume_Å3_per_atom": 16.2, "magnetic_order": "ferromagnetic", "kind_of_order_is_decided_in_this_method": false, "net_moment_μB_per_formula_unit": 1.0, "band_gap_with_spin_orbit_eV": 2.34, "dimensions_of_bonding": 3, "is_polar": false, "nearest_neighbours_Å": {"Hf–O": 2.09, "U–O": 2.16, "Ac–O": 2.56}, "neighbours": {"Ac": "6 O at 2.56 Å [AcO₆ octahedron]", "U": "6 O at 2.16 Å [UO₆ octahedron, angles 77 to 96°]", "Hf": "6 O at 2.09 Å [HfO₆ octahedron, angles 80 to 94°]", "O": "1 Hf at 2.09 Å, 1 U at 2.16 Å and 1 Ac at 2.56 Å"}, "shortest_distances_of_other_pairs_Å": {"U–Hf": 3.28}, "lowest_mixture_of_other_formulas": [{"formula": "AcUO4", "space_group": "P2_1/c", "share_of_atoms": 0.667, "formation_energy_eV_per_atom": -3.741, "structure_is_by_analogy": true}, {"formula": "HfO2", "space_group": "P2_1/c", "share_of_atoms": 0.333, "formation_energy_eV_per_atom": -3.9, "structure_is_from": "the Materials Project"}], "energy_above_that_mixture_meV_per_atom": 60}, "structure": {"cell": {"a": 5.686, "c": 10.419}, "sites": [["Ac", "2b", 0, 0, 0], ["U", "2c", "1/3", "2/3", 0.25], ["Hf", "2d", "2/3", "1/3", 0.25], ["O", "12i", 0.0084, 0.3704, 0.6432]], "relaxed_in": "r²SCAN+U (U = 1 eV on uranium)", "before_relaxation": {"source": "a calculated one from the Alexandria database", "space_group": "P-31c", "cell": {"a": 5.698, "c": 10.477}, "sites": [["Ac", "2b", 0, 0, 0], ["U", "2c", "1/3", "2/3", 0.25], ["Hf", "2d", "2/3", "1/3", 0.25], ["O", "12i", 0.0079, 0.3693, 0.6434]]}}, "notes_on_the_results": {"notes": ["The lowest orders that were compared lie within 1 meV per magnetic atom of each other, so in this method the crystal would order only below about 10 K, if at all, unless other pairs of spins couple more strongly.", "Through its 6 O, Ac shares corners with 6 U and 6 Hf. Through its 6 O, U shares edges with 3 Hf, and corners with 6 Ac. Through its 6 O, Hf shares edges with 3 U, and corners with 6 Ac.", "The formation energy is relative to fcc Ac, uranium's fitted energy, hcp Hf and O₂'s fitted energy.", "The magnetic order is undecided, since the lowest states are too close to rank with confidence.", "Occupations of the f shells' natural orbitals, out of 1 for each spin, with U = 1 eV on uranium: U, majority 0.99, 0.25, 0.21 × 2, 0.08, 0.07 × 2 and minority 0.20, 0.16 × 2, 0.08, 0.07 × 2, 0.01. These 5f orbitals are found without spin–orbit coupling, which would mix them, so the real states are combinations of them.", "The electrons with a U may settle in several states, and this is the lowest that a search found in this cell.", "The band gap is direct, at a point near k = (0.26, 0, 0). Both edges of the gap belong to the majority spin. The valence bands are as high at Γ, to within 0.01 eV. Here k is in the reciprocal axes of the conventional cell."]}, "run_times": {"relaxation_and_ground_state": ["The learned potential PET-OMat, first guess at the structure, which DFT may not use (18 atoms): 12 s on 4 vCPUs (AMD EPYC).", "r²SCAN+U single point, 8 runs (18 atoms): from 30 s (32 k-points, spin-polarised, light settings) to 72 s (48 k-points, spin-polarised) on 4 vCPUs (Intel Xeon), summing to 6.0 min.", "r²SCAN+U single point, 6 runs (spin-polarised): from 20 s (36 atoms, 32 k-points, light settings) to 66 s (18 atoms, 196 k-points) on 16 vCPUs (Intel Xeon), summing to 4.7 min.", "r²SCAN+U search for the lowest filling of the orbitals, 2 runs (18 atoms, 12 k-points, spin-polarised, light settings): 20 to 39 s each on 4 vCPUs (Intel Xeon).", "r²SCAN+U relaxation (18 atoms, 48 k-points, spin-polarised, 5 steps): 45 s on 16 vCPUs (Intel Xeon).", "r²SCAN+U single point with band energies, 3 runs (18 atoms, spin-polarised): from 14 s (32 k-points, bands at 16 k-points) to 65 s (196 k-points, bands at 36 k-points) on 16 vCPUs, summing to 2.0 min.", "r²SCAN+U+SOC single point with band energies, 2 runs (18 atoms, 32 k-points): 3.4 min (bands at 16 k-points) and 6.0 min (with a search for the band edges over many further k-points) on 16 vCPUs.", "Together these used 5.0 vCPU-hours."]}}